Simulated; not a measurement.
{"formula": "ZnVO3", "space_group": "Pnma", "property": "magnetic ordering temperature, exchange couplings and magnons", "method": {"name": "r²SCAN+U (U = 1 eV on V) fit to collinear orders' energies, with a classical Monte Carlo", "program": "The DFT code and UppASD 6.0.2", "known_error": "On oxides and fluorides with a U it was mostly too low, and came within a quarter of the measured ordering temperature for 7 of 9 in our first test but only 1 of 11 in a second, where it gave 0.1 to 2 times the measured one, and it was far too high for a ferromagnetic iodide."}, "notes": ["The couplings are from the energies of collinear orders, with the relaxed crystal held. 20 runs were made, in cells of up to 40 atoms. The k-meshes have 48 to 96 points.", "The magnons are from linear spin-wave theory without anisotropy.", "The Curie–Weiss temperature is much rougher than an ordering temperature, and can have the wrong sign where couplings compete.", "A coupling's neighbours are the number of such pairs that an atom of its first site has, on average.", "With the same couplings, quantum spins S would have mean-field and Curie–Weiss temperatures (S + 1)/S times as large as these classical ones.", "With a U the couplings and magnons may still be too strong. Classical spins order too low, which can hide that in the temperature.", "The remaining notes are on the crystal's structure and ground state.", "r²SCAN+U can choose the wrong magnetic order, or give one to a crystal that really has none.", "A U can give moments to a compound with one d electron that really has none, as it does the metal SrVO₃, and VO₂, whose ions really pair."], "caution": "Some of these results are doubtful; see the notes after them.", "structure": {"cell": {"a": 5.065, "b": 7.505, "c": 5.073}, "sites": [["Zn", "4c", 0.0327, 0.25, 0.4917], ["V", "4a", 0, 0, 0], ["O", "4c", 0.4281, 0.25, 0.3886], ["O", "8d", 0.1912, 0.5612, 0.3317]], "relaxed_in": "r²SCAN+U (U = 1 eV on V)", "starting_structure": "a calculated one from the Alexandria database"}, "values": {"neel_temperature_K": 86, "mean_field_temperature_K": 127, "curie_weiss_temperature_K": 33, "model_keeps_the_order": true, "magnon_bandwidth_meV": 110, "fastest_magnon_speed_km_per_s": 14, "slowest_magnon_speed_km_per_s": 11, "mean_spins_with_what_they_induce_μB": {"V": 1.0}, "chief_couplings": [{"pair": "V–V", "distance_Å": 3.58, "neighbours": 4, "spins": "parallel", "J_meV": 5.35}, {"pair": "V–V", "distance_Å": 3.75, "neighbours": 2, "spins": "opposed", "J_meV": -7.55}, {"pair": "V–V", "distance_Å": 5.19, "neighbours": 4, "spins": "opposed", "J_meV": 0.74}, {"pair": "V–V", "distance_Å": 7.17, "neighbours": 2, "spins": "parallel", "J_meV": -0.33}]}, "ground_state": {"method": "r²SCAN+U", "program": "dft", "energy_above_hull_meV_per_atom": 73, "magnetic_order": "antiferromagnetic"}, "notes_on_the_results": {"notes": ["They are fitted to E = −Σ J e·e over pairs of unit vectors, so a positive J favours parallel spins. There are 9 couplings, out to 7.2 Å, which take in those of longer bonds. Of the couplings, 5 are too small to tell from none, and taken as none. The fit has no separate term for one bond within that reach, at 7.17 Å, so its coupling is either missing or taken in by others. The fit misses the energies by 0.35 meV per spin, where those energies span 37 meV per spin. With only 7 of the couplings it misses by 0.41, so the others may be standing in for something else, and the results are rough.", "All of one atom's couplings add up to: V +32.9 meV. In such a sum each counts as positive where it favours this order. In the model, parallel spins lie 12 meV per spin above this order, with the structure held.", "In the model this order is stable against every small turn, so no spiral, canting or other order lies lower.", "The remaining notes are on the crystal's structure and ground state.", "Another structure of this formula, one built by analogy with a form of MgVO₃, in space group Cmcm, lies 68 meV per atom below the crystal."]}, "run_times": {"this_property": ["r²SCAN+U single point, 19 runs (spin-polarised): from 8 s (20 atoms, 96 k-points) to 39 s (40 atoms, 54 k-points) on 16 vCPUs, summing to 7.3 min.", "r²SCAN+U single point (20 atoms, 96 k-points, spin-polarised): 31 s on 4 vCPUs (AMD EPYC).", "UppASD, classical Heisenberg Monte Carlo temperature scan with the model's ground state and spin waves (4 spins and 24 couplings per cell, supercells of some thousands of spins): 24 s on 16 vCPUs (Intel Xeon).", "Together these used 2.1 vCPU-hours."]}}